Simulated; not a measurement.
{"formula": "Pb2V2O7", "space_group": "P2_1/c", "property": "refractive index and optical absorption", "method": {"name": "r²SCAN by independent particles, moved to HSE06's gap, without excitons, local fields, phonons or spin–orbit coupling", "program": "dft", "known_error": "In our tests on 54 crystals with direct gaps over 1.2 eV, it missed the refractive index measured below the gap by 3% on average, while Abbe numbers were about a quarter too high, and absorption near the edge was often only half the measured."}, "notes": ["If p, d or f levels of Pb form a band edge, spin–orbit coupling mixes them, which can brighten a weak or forbidden transition, though not one that parity forbids, and can shrink the spread between polarisations.", "The onsets share the error of HSE06's gap. In our tests on 35 oxides of early transition metals to which it gave over 4 eV, HSE06's gap was always wider than the measured one, mostly an edge of absorption, by 1.0 eV on average.", "Coordinates of k are in the reciprocal axes of the conventional cell.", "The remaining notes are on the crystal's structure and ground state.", "In our tests on thirteen oxides of pentavalent V, the gap in r²SCAN was from 13% narrower than the measured one to 30% wider, and more often wider."], "caution": "Some of these results are doubtful; see the notes after them.", "structure": {"cell": {"a": 7.126, "b": 7.177, "c": 13.462, "beta": 106.56}, "sites": [["Pb", "4e", 0.0541, 0.0944, 0.3686], ["Pb", "4e", 0.3314, 0.1817, 0.1572], ["V", "4e", 0.2034, 0.5601, 0.3908], ["V", "4e", 0.3837, 0.6793, 0.0844], ["O", "4e", 0.0019, 0.1921, 0.1604], ["O", "4e", 0.1544, 0.1211, 0.9603], ["O", "4e", 0.2151, 0.5023, 0.0485], ["O", "4e", 0.2736, 0.02, 0.7915], ["O", "4e", 0.2956, 0.673, 0.6559], ["O", "4e", 0.399, 0.09, 0.3464], ["O", "4e", 0.399, 0.7018, 0.4697]], "relaxed_in": "r²SCAN", "starting_structure": "a measured one from the Crystallography Open Database"}, "values": {"refractive_index_at_long_wavelengths": 2.2, "electronic_permittivity": 4.83, "refractive_index_at_589_nm": 2.28, "refractive_index_at_589_nm_by_polarisation": {"at 33° from c": 2.26, "along b": 2.28, "at 49° from a": 2.3}, "birefringence_at_long_wavelengths": 0.034, "birefringence_at_589_nm": 0.047, "abbe_number": 20, "onset_of_direct_absorption_at_1_per_μm_eV": 4.11, "onset_above_band_gap_eV": 0.04, "onset_of_direct_absorption_at_10_per_μm_eV": 4.27, "direct_absorption_at_589_nm_per_μm": 0, "efficiency_of_an_ideal_solar_cell_0.5_μm_thick_by_direct_absorption_percent": 0.0}, "measured": ["Measured: size of the birefringence 0.279 (chervetite, single crystal, at 589 nm)."], "ground_state": {"method": "r²SCAN", "program": "dft", "energy_above_hull_meV_per_atom": 0, "magnetic_order": "none"}, "notes_on_the_results": {"notes": ["Every transition is moved up by 0.92 eV, which makes the least direct gap 4.09 eV, as in HSE06. The band gap in HSE06 is 4.07 eV, and without phonons nothing is absorbed between the two.", "The transition across r²SCAN's least direct gap, at the zone-boundary point k = (0.5, 0, 0), is forbidden or nearly so: its Kane energy 2|p|²/m is under 0.01 eV. The first transition at that point whose mean Kane energy is 1 eV or more lies 0.17 eV higher.", "Some polarisation reaches 1 per μm at 4.09 eV, and at 4.19 eV all of them do, a spread of 0.09 eV. The first polarisation lies at 50° from a and the last at 32° from a, 82° apart.", "Up to 11 eV, the mean ε₂, smoothed by 0.1 eV, has peaks of 5.5 at 5.6 eV and 7.7 at 8.3 eV.", "Spin–orbit coupling, which is left out, narrows the least direct gap by 0.11 eV, and may move the onsets by as much."]}, "run_times": {"this_property": ["HSE06 single point with band energies (44 atoms, 12 k-points, bands at 8 k-points): 43 s on 32 vCPUs (AMD EPYC).", "r²SCAN single point with independent-particle optics (44 atoms, 30 k-points, 370 bands, k·p interpolation between the k-points): 70 s on 16 vCPUs (AMD EPYC).", "r²SCAN single point with independent-particle optics (44 atoms, 30 k-points, 1 k-point for the optics, 111 empty bands): 47 s on 16 vCPUs (AMD EPYC).", "Together these used 54 vCPU-minutes."]}}